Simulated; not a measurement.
{"material": "amorphous W₇₇N₁₈Si₅", "nominal_atomic_percent": {"N": 18.0, "Si": 5.0, "W": 77.0}, "how_its_cells_were_made": "The learned potential PET-MAD-S 1.6 cooled 6 melts of about 100 atoms (starting temperature 4400 to 4500 K) at 97 to 300 K/ps, with its pressure corrected to DFT's, to 45% of their starting temperature, and then to 300 K in a few ps. VASP, in r²SCAN at one k-point, without spin, then relaxed each glass's atoms and volume at 0 K. Springs keep nitrogen atoms from pairing while a cell is hot, so a real melt might lose that nitrogen as gas. So fast a quench leaves more disorder than a real glass has, and the composition may really crystallise or unmix. A quench can leave far fewer Si–N bonds than a sputtered film has.", "cell": "Number 5 of 6. One cell's values scatter about the glass's.", "atoms_in_the_cell": {"N": 18, "Si": 5, "W": 77}, "structure": {"method": "A learned potential's quench, relaxed in r²SCAN by VASP.", "cubic_cell_side_angstrom": 11.321, "positions_angstrom": {"N": [[7.06, 9.8, 9.2], [8.07, 6.5, 10.56], [9.36, 10.27, 7.51], [10.78, 0.27, 0.99], [1.79, 10.47, 9.45], [8.38, 3.28, 3.73], [7.9, 1.99, 10.93], [5.75, 11.21, 7.09], [1.26, 5.79, 5.43], [5.07, 10.98, 10.83], [6.71, 0.91, 1.63], [8.43, 10.23, 0.17], [8.14, 4.38, 1.22], [8.04, 1.49, 7.09], [1.94, 1.98, 4.9], [2.75, 3.08, 8.31], [0.95, 3.21, 2.67], [3.29, 6.01, 7.26]], "Si": [[10.71, 8.11, 5.54], [8.08, 10.72, 4.59], [3.47, 7.29, 10.52], [3.64, 0.13, 2.41], [8.05, 7.09, 4.71]], "W": [[10.99, 2.19, 1.36], [5.0, 9.41, 1.38], [4.91, 3.32, 8.62], [6.01, 6.6, 11.07], [6.91, 0.22, 10.87], [1.75, 9.13, 5.9], [2.07, 8.39, 1.31], [2.91, 1.94, 6.74], [6.54, 7.63, 2.47], [3.85, 4.54, 11.27], [3.9, 1.99, 4.23], [8.58, 4.75, 5.17], [9.21, 3.37, 7.41], [0.62, 8.88, 3.44], [5.33, 9.06, 10.06], [7.23, 1.96, 8.83], [1.16, 6.24, 10.75], [8.64, 5.91, 2.59], [8.43, 8.96, 6.36], [2.53, 6.66, 4.05], [3.15, 9.16, 8.49], [10.96, 6.15, 4.04], [10.03, 7.17, 9.98], [6.72, 6.72, 6.75], [4.04, 7.62, 6.23], [8.21, 8.11, 0.57], [6.18, 9.02, 4.73], [11.06, 9.08, 7.87], [0.07, 1.9, 5.75], [9.6, 6.57, 7.15], [8.54, 1.74, 5.15], [4.18, 4.58, 5.95], [3.59, 9.09, 3.66], [7.57, 7.81, 9.01], [10.35, 9.66, 0.82], [5.88, 0.27, 3.55], [4.04, 6.71, 1.77], [10.19, 0.27, 3.14], [7.7, 10.44, 2.08], [6.33, 3.28, 4.08], [9.92, 0.83, 7.91], [5.68, 1.67, 6.27], [9.92, 4.74, 0.29], [6.51, 3.54, 10.9], [11.24, 4.58, 6.34], [2.99, 2.09, 10.09], [8.11, 2.42, 1.89], [3.99, 10.71, 6.02], [5.83, 9.31, 7.48], [1.75, 3.97, 4.48], [10.9, 4.91, 9.0], [5.15, 2.28, 1.64], [7.81, 4.99, 9.14], [1.43, 5.08, 1.94], [10.55, 10.65, 5.6], [10.41, 3.32, 3.66], [1.0, 3.55, 10.89], [10.85, 7.07, 1.43], [9.67, 2.55, 10.1], [6.22, 4.86, 1.8], [3.88, 4.35, 2.98], [1.77, 0.03, 4.34], [0.44, 0.57, 10.37], [2.54, 4.97, 8.88], [0.68, 2.58, 8.37], [6.61, 4.15, 6.78], [4.76, 0.41, 8.83], [0.86, 8.9, 10.39], [1.29, 6.86, 7.31], [4.98, 6.18, 8.62], [3.06, 10.82, 11.04], [9.13, 9.95, 9.6], [2.43, 2.25, 1.47], [1.47, 11.26, 7.59], [9.27, 8.72, 3.36], [5.64, 5.98, 4.32], [1.27, 11.0, 1.73]]}}, "density": {"method": "The volume that VASP's r²SCAN gave after the learned potential's quench.", "known_error": "Against 31 measured amorphous metals it was 3% high on average, and its root-mean-square error in a change was 9%.", "g_per_cm3": 16.6}, "resistivity": {"method": "Calculated by the Kubo–Greenwood formula, in r²SCAN without spin, by our plane-wave PAW DFT code, at 500 eV on a shifted 3×3×3 mesh. The formula's delta function is broadened to a half-width of 0.1 eV at 1/e of its height. The conductivity is averaged over the axes. The structure is VASP's relaxed one, with no thermal motion, so the temperature enters only by the Fermi function. Spin–orbit coupling, localisation beyond the cell, and a real sample's impurities, voids and surfaces are left out.", "known_error": "It narrowly missed our bar on 93 measured amorphous metals with under 40% of Mn, Fe and Co. It was about 10% low on average, and the root-mean-square error of the logarithm was 26% (32% among films), against 53% for one constant. By a split made afterwards, the 71 that are based on transition metals give 21% against 28%, with 83% of clearly different pairs in the right order, where our bar is 85%. All ten that measure over 300 µΩ cm came out at 0.4 to 0.7 of that. Only one of the 93 held nitrogen, and none was a boride or phosphide of an early transition metal.", "cautions": ["Some of these results are doubtful; see the notes after them."], "at_300_k_microohm_cm": 180.0, "at_other_broadenings_microohm_cm": {"0.05 eV": 180.0, "0.2 eV": 170.0, "0.4 eV": 161.0}, "notes_on_the_results": {"cautions": ["In this cell, the program found no broadening at which the conductivity is level at 300 K.", "Among the checked alloys that were calculated at 100 to 200 µΩ cm, one constant did as well as this method (22%), so a small difference from another such alloy may not be real."]}}, "density_of_states": {"method": "Our sums over the same levels, in r²SCAN without spin, by our plane-wave PAW DFT code, each broadened by exp(−x²/s²) with s = 0.15 eV, and counting both spins.", "known_error": "It wasn't checked against measurements. A measured Sommerfeld coefficient is larger than the bare one, by the electrons' coupling to vibrations and spins.", "at_the_fermi_level_per_ev_and_atom": 0.51}, "run_times": ["r²SCAN ground state and Kubo–Greenwood sums in our DFT code (100 atoms): 239 s on 16 vCPUs (AMD EPYC)."]}